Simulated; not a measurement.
{"title": "Pt dissolved in Mo₂C", "series": ["Guests in Mo₂C, between the sites", "Guests in Mo₂C, on the C site", "Guests in Mo₂C, on the Mo site", "Pt in conducting carbides, between the sites", "Pt in conducting carbides, on a metal's site", "Pt in conducting carbides, on a non-metal's site"], "method": "Plane-wave PAW DFT in our DFT code, in a neutral periodic cell of the ideal crystal, of fixed size, at 0 K, with no zero-point energy or spin–orbit coupling. The learned potential PET-OMat-S 1.0 proposed starting structures, and gives none of the values. r²SCAN relaxed them with quicker settings: a 2×2×2 k-mesh, a smearing of 0.2 eV, coarser grids, larger cores for a host's late metals, and plane waves that fade out around 390 eV. r²SCAN's energies are single points at those structures, on a 6×6×5 mesh (interpolated from a coarser one) with that cutoff at 570 eV and a search for lower electronic and magnetic states, and are extrapolated from a smearing of 0.1 eV to none. PBEsol, RPBE and optB86b-vdW gave single points on the coarse mesh, with spin only where r²SCAN has moments and with those structures stretched to each one's own lattice, and take r²SCAN's correction for the mesh.", "definitions": "A solution energy is that of putting one guest atom in the crystal, and is positive where that costs energy. The guest comes from face-centred cubic Pt. A removed host atom goes to a reservoir at either of two limits. Each is where the host meets that pure element (body-centred cubic Mo; diamond) or, if that comes first, where the other element's vacancies cost nothing. Each method has its own limits, which are named as in r²SCAN. These are outer bounds, which ignore antisites, the host's other compounds and any that the guest would form. A relaxation volume is by how much the defect would swell the crystal at a fixed shape (which the bulk modulus also assumes), from the cell's pressure. The strain energy is roughly what that swelling would take off the solution energy, and hasn't been taken off. A route's highest saddle includes the making of any vacancy, and so is its activation energy in equilibrium, along its easiest direction. Routes and sites that aren't listed aren't compared, and may be lower.", "known_errors": "These solution energies haven't been checked against measurements. Interstitials' barriers in compounds haven't been checked against measurements. In compounds, activation energies were on average 51% off the measured ones, and 9 of 10 were too high. That misses our mark for the values. In tests, a final mesh 1.6 times as dense moved 9 solution energies by 0.03 eV on average (0.9% of their size, and 0.06 eV at most). Cells of twice the size moved 15 solution energies by 0.05 eV on average (1.4% of their size, and 0.19 eV at most). VASP in our DFT code's place moved 9 solution energies by 0.01 eV on average (0.3% of their size, and 0.03 eV at most).", "doubts": ["Some of these results are doubtful; see the notes after them."], "host": {"name": "Mo₂C", "structure": "anti-α-PbO₂ type", "space_group": "Pbcn (60)", "r²SCAN lattice constants, Å": [4.725, 6.052, 5.209], "r²SCAN bulk modulus, GPa": 308, "supercell": "144 sites, at least 12.05 Å from their images", "formation energy, eV per atom": {"r²SCAN": -0.17, "PBEsol": -0.2, "RPBE": -0.18, "optB86b-vdW": -0.19}, "r²SCAN mean Bader charges, e": {"Mo": 0.8, "C": -1.61}, "r²SCAN chemical potentials, in eV from the pure elements'": {"Mo-rich": {"Mo": 0.0, "C": -0.51}, "C-rich": {"Mo": -0.25, "C": 0.0}}}, "sites": {"on the Mo site": {"solution energy, eV": {"against pure Mo": {"r²SCAN": 1.55, "PBEsol": 1.62, "RPBE": 1.56, "optB86b-vdW": 1.59}, "Mo-rich": {"r²SCAN": 1.55, "PBEsol": 1.62, "RPBE": 1.56, "optB86b-vdW": 1.59}, "C-rich": {"r²SCAN": 1.3, "PBEsol": 1.32, "RPBE": 1.29, "optB86b-vdW": 1.31}}, "agreement": "r²SCAN, PBEsol, RPBE and optB86b-vdW put its value against pure Mo from 1.55 to 1.62 eV, a spread of 5% of r²SCAN's value.", "in r²SCAN": {"guest's nearest atoms' distances, Å": {"C": [2.11, 2.18, 2.19]}, "guest's Bader charge, e": -0.4, "guest's Bader volume, Å³": 17.5, "guest's moment, μB": 0.0, "relaxation volume, Å³": 0.6, "those distances in the perfect crystal, Å": {"C": [2.1, 2.1, 2.13]}, "guest's distance from the site, Å": 0.11, "largest move of a host atom, Å": 0.12, "strain energy of the fixed cell, eV": 0.0, "atoms around the guest (x y z from it, Å)": "C 1.07 -1.59 -0.88; C -1.35 1.46 -0.91; C -1.32 -0.06 1.75; Mo 2.23 -0.06 -1.79; Mo 2.30 1.51 0.87; Mo 2.29 -1.62 0.81; Mo -0.10 1.43 -2.57; Mo -0.11 1.40 2.61; Mo -0.16 2.98 -0.01; Mo -2.50 1.44 0.84; Mo -0.13 -3.05 0.00; Mo -2.48 -1.57 0.87; Mo -0.12 -1.60 -2.62; Mo -0.17 -1.59 2.62; Mo -2.57 0.03 -1.80"}}, "on the C site": {"solution energy, eV": {"against pure C": {"r²SCAN": 5.05, "PBEsol": 5.44, "RPBE": 5.08, "optB86b-vdW": 5.18}, "Mo-rich": {"r²SCAN": 4.55, "PBEsol": 4.83, "RPBE": 4.54, "optB86b-vdW": 4.62}, "C-rich": {"r²SCAN": 5.05, "PBEsol": 5.44, "RPBE": 5.08, "optB86b-vdW": 5.18}}, "agreement": "r²SCAN, PBEsol, RPBE and optB86b-vdW put its value against pure C from 5.05 to 5.44 eV, a spread of 8% of r²SCAN's value.", "in r²SCAN": {"guest's nearest atoms' distances, Å": {"Mo": [2.34, 2.34, 2.36, 2.86, 2.88, 2.91, 2.93, 2.96, 2.96]}, "guest's Bader charge, e": -1.28, "guest's Bader volume, Å³": 18.7, "guest's moment, μB": 0.0, "relaxation volume, Å³": 15.7, "those distances in the perfect crystal, Å": {"Mo": [2.1, 2.1, 2.1, 2.1, 2.13, 2.13]}, "guest's distance from the site, Å": 1.18, "largest move of a host atom, Å": 0.69, "strain energy of the fixed cell, eV": 0.13, "atoms around the guest (x y z from it, Å)": "Mo -0.08 0.16 -2.33; Mo -0.04 2.03 1.17; Mo 0.21 -2.02 1.21; Mo 2.35 -1.39 -0.87; Mo 2.36 0.08 1.64; Mo -2.33 0.13 1.73; Mo 2.37 1.51 -0.83; Mo -2.33 1.57 -0.92; Mo -2.40 -1.48 -0.91; C -1.21 -2.97 -0.01; C -1.19 -1.46 2.64; C -1.25 -1.52 -2.67; Mo 0.04 -2.87 -1.70; C 1.28 1.58 2.67; C 1.29 1.66 -2.65; C -1.26 3.19 -0.05; Mo 0.01 0.09 3.46"}}, "added, as an interstitial": {"solution energy, eV": {"r²SCAN": 5.41, "PBEsol": 5.57, "RPBE": 5.41, "optB86b-vdW": 5.36}, "agreement": "r²SCAN, PBEsol, RPBE and optB86b-vdW put it from 5.36 to 5.57 eV, a spread of 4% of r²SCAN's value.", "in r²SCAN": {"form": "The guest lies off the sites, 1.62 Å from the nearest. Empty or shared site: Mo (1.6 Å from the guest). An atom of Mo (2.4 Å from the guest) lies off the sites, 2.11 Å from an atom of C.", "guest's nearest atoms' distances, Å": {"C": [2.3, 2.66, 2.74, 2.95], "Mo": [2.35, 2.37, 2.5, 2.55, 2.69, 2.82, 2.97]}, "guest's Bader charge, e": -0.86, "guest's Bader volume, Å³": 16.9, "guest's moment, μB": 0.0, "relaxation volume, Å³": 18.9, "atoms around the guest (x y z from it, Å)": "C -2.20 -0.25 -0.64; Mo 1.78 -0.59 1.42; Mo -1.48 1.84 0.12; Mo -1.29 -2.11 0.37; Mo 1.40 1.36 -1.64; C 2.56 -0.24 -0.65; Mo -1.10 -0.23 -2.45; C 0.12 -1.85 2.01; Mo 1.45 -1.85 -1.56; C 0.20 2.86 -0.72; Mo -0.98 -0.23 2.80; Mo 1.31 2.69 1.05; C -2.25 1.25 1.99; C 0.15 -3.27 -0.65; C 2.57 1.26 2.01", "strain energy of the fixed cell, eV": 0.19}}}, "compared": {"Mo-rich": {"lowest of these sites": {"r²SCAN": "Mo site", "PBEsol": "Mo site", "RPBE": "Mo site", "optB86b-vdW": "Mo site"}, "each route's highest saddle over the guest on its lowest site, eV": {"as an interstitial": {"r²SCAN": 4.8, "PBEsol": 4.81, "RPBE": 4.75, "optB86b-vdW": 4.62}, "by Mo vacancies": {"r²SCAN": 4.79, "PBEsol": 5.32, "RPBE": 4.72, "optB86b-vdW": 5.07}}, "lowest of these routes": {"r²SCAN": "by Mo vacancies", "PBEsol": "as an interstitial", "RPBE": "by Mo vacancies", "optB86b-vdW": "as an interstitial"}}, "C-rich": {"lowest of these sites": {"r²SCAN": "Mo site", "PBEsol": "Mo site", "RPBE": "Mo site", "optB86b-vdW": "Mo site"}, "each route's highest saddle over the guest on its lowest site, eV": {"as an interstitial": {"r²SCAN": 5.06, "PBEsol": 5.12, "RPBE": 5.02, "optB86b-vdW": 4.9}, "by Mo vacancies": {"r²SCAN": 4.54, "PBEsol": 5.02, "RPBE": 4.44, "optB86b-vdW": 4.79}}, "lowest of these routes": {"r²SCAN": "by Mo vacancies", "PBEsol": "by Mo vacancies", "RPBE": "by Mo vacancies", "optB86b-vdW": "by Mo vacancies"}}}, "notes_on_the_results": {"doubts": ["With the quicker settings r²SCAN also found a structure 0.28 eV under the lowest interstitial, in which the defect has come apart or disordered the host. It isn't counted.", "The route as an interstitial has doubts, which its own record lists."]}, "run_times": ["r²SCAN relaxation of the perfect supercell, in our DFT code (144 atoms): 133 s on 16 vCPUs (AMD EPYC).", "r²SCAN single points at the full cutoff, on the fine mesh with a search for lower electronic states, and on the coarse mesh, in our DFT code, 6 runs (144 to 145 atoms): 50 to 74 s each on one H100.", "single points in PBEsol, RPBE, optB86b-vdW, in our DFT code, 4 runs (144 to 145 atoms): 12 to 27 s each on one H100.", "relaxations of a reference crystal or molecule in each functional, in our DFT code, 8 runs (1 to 12 atoms): 9 to 58 s each on 8 vCPUs (AMD EPYC, Intel Xeon).", "a search for single sites' forms with the learned potential PET-OMat-S 1.0, which only proposes structures, 2 runs (144 atoms): 80 to 154 s each on 4 vCPUs (AMD EPYC).", "r²SCAN relaxations of one site, in our DFT code, 2 runs (144 atoms): 184 to 331 s each on 8 vCPUs (AMD EPYC, Intel Xeon).", "a search for forms and paths with the learned potential PET-OMat-S 1.0, which only proposes structures (145 atoms): 1,410 s on 8 vCPUs (Intel Xeon).", "a stretch of the search for the lowest path, which is many r²SCAN relaxations and elastic bands, in our DFT code (145 atoms): 470 s on one H100."]}